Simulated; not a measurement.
{"material": "amorphous Zr₈₁Ba₁₉ oxide", "nominal_atomic_percent": {"Ba": 6.76, "O": 64.41, "Zr": 28.83}, "how_its_cells_were_made": "The learned potential PET-MAD-S 1.6 cooled 6 melts of about 101 atoms (starting temperature 3800 to 4300 K) at 84 to 94 K/ps, with its pressure corrected to DFT's, to 45% of their starting temperature, and then to 300 K in a few ps. VASP, in r²SCAN+rVV10 without spin, then relaxed each glass's atoms and volume at 0 K. Springs kept the hot anions from pairing. So fast a quench leaves more disorder than a real glass has, and the composition may really crystallise or unmix.", "cells": 6, "density": {"method": "The volume that VASP's r²SCAN+rVV10 gave after the learned potential's quench.", "known_error": "It was 4% from the measured density (root mean square) in 45 oxide glasses and dense films.", "g_per_cm3": 5.36}, "thermal_conductivity": {"method": "Calculated by the harmonic theory of Allen and Feldman, in r²SCAN+rVV10 without spin, by our plane-wave PAW DFT code. That relaxed each cell's atoms again at its volume, to 0.003 eV/Å, and found its force constants by perturbation theory, at 500 eV and Γ. They were interpolated to 4×4×4 wavevectors, with the long-ranged forces of the Born charges. A mode's diffusivity sums its couplings to the others by the heat flux, and we gave that sum's delta function a Gaussian's standard deviation of 1 to 1.1 meV, which is four spacings of the lower half of the modes. The modes have Bose–Einstein statistics, and the structure is frozen at every temperature. Anharmonicity, the long free paths of sound waves, any electrons' heat and a film's interfaces are left out.", "known_error": "It usually reads low, and it failed its check on films. For about 55 bulk oxide glasses at room temperature, it gave a median 0.8 of the measured value, and 0.65 to 1.1 for eight in ten. About a quarter of those were measured as diffusivities, which we multiplied by our own heat capacities. For 19 oxide and nitride films the median was 0.8 too, but that range was 0.5 to 1.6, and it predicted the changes between one laboratory's films no better than assuming none. In–Zn and In–Ga–Zn oxides read 0.45 to 0.75, and no oxide of Hf or Zr could be checked. Other temperatures are nearly unchecked, and the cold values can be much lower still, as Si₃N₄'s was at 100 K.", "numerical_tests": "In tests on three to fourteen oxide cells each, other k-points, a higher cutoff or HSE06 moved the value at 300 K by under 2%. Twice the atoms moved Al₂O₃'s by 2%, and SiO₂'s by −1 ± 8%. VASP's force constants, with our own sum, agreed within 3% in two cells.", "cautions": ["Some of these results are doubtful; see the notes after them."], "at_300_k_w_per_m_k": 0.813, "its_standard_error_over_the_cells": 0.03, "by_cell_at_300_k_w_per_m_k": {"1": 0.842, "2": 0.802, "3": 0.86, "4": 0.888, "5": 0.76, "6": 0.725}, "thermal_diffusivity_at_300_k_mm2_per_s": 0.358, "by_temperature_w_per_m_k": {"100 K": 0.412, "150 K": 0.571, "200 K": 0.683, "250 K": 0.76, "300 K": 0.813, "400 K": 0.878, "500 K": 0.913, "600 K": 0.933}, "notes_on_the_results": {"cautions": ["In cells 5 and 6, some interpolated modes away from Γ are imaginary, and are left out."]}}, "minimum_thermal_conductivity": {"method": "Cahill and Pohl's formula, for comparison, with the speeds of sound from Voigt's averages of VASP's r²SCAN+rVV10 elastic constants. For those a learned potential proposed how the ions follow a strain.", "known_error": "For about 75 oxides and nitrides, the value at 300 K was a median 1.0 times the measured one, and 0.7 to 1.6 for eight in ten. Such cells' Young's moduli average about a fifth under the measured ones, so the speeds are probably a tenth low.", "longitudinal_and_transverse_speeds_km_per_s": [5.36, 2.76], "at_300_k_w_per_m_k": 0.92, "at_high_temperature_w_per_m_k": 1.0}, "thermodynamics": {"method": "Our harmonic sums over the same r²SCAN+rVV10 modes of our DFT code, at constant volume.", "known_error": "They weren't checked against measurements. They leave out anharmonicity, expansion, the glass transition and the configurational entropy.", "heat_capacity_j_per_g_k": {"100 K": 0.179, "150 K": 0.269, "200 K": 0.338, "250 K": 0.388, "300 K": 0.423, "400 K": 0.467, "500 K": 0.491, "600 K": 0.506}, "vibrational_entropy_at_300_k_j_per_k_and_mole_of_atoms": 20.9, "zero_point_energy_mev_per_atom": 63.8}, "vibrations": {"method": "Our sums over the same harmonic r²SCAN+rVV10 modes and Allen–Feldman diffusivities of our DFT code, with the cells pooled. A participation ratio is 1 where all atoms share a mode's energy equally.", "known_error": "They weren't checked against measurements. In four cells of various glasses, VASP's wavenumbers agreed within about 5 cm⁻¹ (root mean square). So small a cell describes the lowest band poorly, and overstates a localised mode's participation ratio.", "columns": ["per cent of the modes", "their mean diffusivity in mm²/s", "per cent of the conductivity at 300 K", "their mean participation ratio at Γ", "per cent of the infrared intensity at Γ, by the Born charges of every cell"], "by_wavenumber_per_cm": {"0 to 50": [2.2, 0.758, 5.8, 0.11, 0.2], "50 to 100": [7.8, 0.502, 13.9, 0.19, 1.0], "100 to 150": [9.6, 0.439, 14.7, 0.31, 2.1], "150 to 200": [9.3, 0.393, 12.4, 0.38, 3.8], "200 to 250": [9.0, 0.356, 10.4, 0.4, 5.8], "250 to 300": [8.7, 0.317, 8.6, 0.41, 10.8], "300 to 350": [8.0, 0.303, 7.2, 0.4, 14.6], "350 to 400": [7.4, 0.308, 6.3, 0.38, 15.2], "400 to 450": [7.5, 0.307, 5.9, 0.35, 14.2], "450 to 500": [7.4, 0.28, 4.9, 0.33, 11.6], "500 to 550": [6.6, 0.265, 3.8, 0.32, 8.9], "550 to 600": [5.2, 0.247, 2.5, 0.28, 5.0], "600 to 650": [2.5, 0.198, 0.9, 0.22, 1.9], "650 to 700": [3.5, 0.246, 1.4, 0.27, 1.6], "700 to 750": [2.9, 0.242, 1.0, 0.21, 1.4], "750 to 800": [1.6, 0.119, 0.2, 0.1, 1.0], "800 to 850": [0.7, 0.068, 0.1, 0.05, 0.7]}}, "dielectric_response": {"method": "Perturbation theory in r²SCAN+rVV10 by our DFT code, on a shifted 2×2×2 mesh, with the ions' part from the harmonic modes at Γ. One soft mode can dominate that part in a cell, so these are medians over every cell.", "known_error": "These weren't themselves checked against measurements. In 356 oxide cells both constants were a median 2% above those of a method in VASP, whose static constant erred by about 25% against measured oxides. That one was 1.6 to 1.8 times too high for five of nine films with much La or Zr, and only 0.4 to 0.6 of the four highest measured constants, those of Nb₂O₅, SrTa₂O₆, LaLuO₃ and a bismuth borate.", "electronic_dielectric_constant": 4.31, "static_dielectric_constant": 23.4, "mean_born_charges_e": {"Ba": 2.86, "O": -2.54, "Zr": 5.0}}, "run_times": ["r²SCAN+rVV10 relaxation, perturbation theory with a field and Allen–Feldman sums in our DFT code, 6 runs (99 to 101 atoms): 576 to 689 s each on 16 vCPUs (AMD EPYC)."]}